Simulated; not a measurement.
{"material": "ZrNi₂Si₂ on α-Ga₂O₃(0001)", "family": "contacts to zinc oxide and gallium oxide", "design": {"semiconductor": "alpha-Ga2O3", "face": "(0001)", "contact": "ZrNi2Si2"}, "name": "ZrNi₂Si₂ on α-Ga₂O₃(0001)", "semiconductor": "alpha-Ga2O3", "semiconductor_face": "(0001)", "contact": "ZrNi2Si2", "contact_structure": "relaxed from COD 1530965", "contact_space_group": "I4/mmm", "spin": "none, so any magnetic order is left out", "terminating_element": null, "segregated_element": null, "method": "Periodic cells of alternating semiconductor and contact, each with two interfaces and its own orientation of the contact, which takes the strain. The learned potential PET-MAD chose each cell's endings and arrangement. Our DFT code then relaxed all but the semiconductor's middle in r²SCAN (PAW, 480 eV). A barrier joins r²SCAN's Fermi level to the bulk's HSE06 band edges through the electrostatic potential in that middle, with spin–orbit coupling in the valence edge. It and the interface energy are means of the cell's two interfaces. The interface energy is against the bulk semiconductor and the strained contact, whose strain energy is the learned potential's, at the chemical potentials given, which are in the middle of any range that is left free, and against the pure element for any added atoms. That with no reservoir has each cell at the potentials that favour it least, of those that the two crystals allow. A relaxation has settled once its forces are under 0.12 eV/Å and the next step promises under 0.03 eV, or once they are under 0.35 eV/Å and two steps have gained under 0.03 eV.", "check_against_measurements": {"summary": "This method failed its comparison with measurements on such contacts. Against published electron barriers of 28 contacts on ZnO and β-Ga₂O₃, it was 0.57 eV off (root mean square), and 0.28 eV too low on average. The difference between two contacts was 0.75 eV off, which is worse than the 0.25 eV of predicting none, as it makes barriers vary with the metal far more than measured ones do. Compounds and interface energies are unchecked. That comparison came before the search was made to favour stoichiometric faces, and a rerun of most of its cases was still worse than predicting none. The calculated gaps of ZnO and β-Ga₂O₃ are only 2.50 and 4.19 eV, against a measured 3.35 (as quoted in Allen's thesis, University of Canterbury, 2008) and 4.88 (as quoted by Mock et al., Physical Review B 96, 245205, 2017), so hole barriers are probably too low. So these values are this method's, and aren't known to be a real contact's.", "properties": {}}, "notes": ["every interface is clean and at 0 K; the search lets the outer 3 to 4 Å of each crystal mix, which for a reactive metal can take up most or all of the contact, as that may be only 11 Å thick", "the search is short and can miss the lowest arrangement, and the barriers have no image lowering or band bending", "the k-mesh is shifted to leave out the zone's centre, so states at a band's very edge aren't sampled; a negative barrier means that the Fermi level lies in the band, and its size is rough", "VASP supplied the band edges' small steps from the k-mesh to the true extrema, and the spin–orbit shift", "in choosing the cells, any more or less O than a stoichiometric face has was priced at whichever end of the semiconductor's range of chemical potentials favours it least"], "caution": "Some of these results are doubtful; see the notes after them.", "electron_barrier_eV": 0.29, "hole_barrier_eV": 4.34, "hse06_band_gap_eV": 4.62, "interface_energy_J_per_m2": -1.93, "interface_energy_with_no_reservoir_J_per_m2": 2.77, "values_are": "means over the cells", "cells_without_a_result": 0, "barrier_standard_error_eV": 0.44, "barrier_standard_error_is": "from the difference between a cell's two interfaces", "chemical_potentials_against_the_elements_eV": {"Ga": -2.59, "O": -1.72, "Zr": -1.41, "Ni": -0.71, "Si": -0.71}, "cells": [{"contact_face": "(001)", "contact_strains_percent": [-2.3, -6.0], "area_angstrom2": 64.5, "formula": "Ga47Ni30O81Si30Zr22", "electron_barrier_eV": 0.29, "hole_barrier_eV": 4.34, "interface_energy_J_per_m2": -1.93, "rough_electron_barriers_at_the_semiconductors_upper_and_lower_faces_from_the_field_in_its_middle_eV": [-0.15, 0.72], "depth_of_the_deepest_atom_whose_bonding_differs_from_the_bulks_angstrom": 5.2, "k_mesh": [6, 2, 1], "largest_force_eV_per_angstrom": 0.083, "relaxation_settled": true, "thickest_mixed_layer_angstrom": 0.8, "contact_atoms": 82, "contact_atoms_over_3.6_angstrom_from_the_semiconductors": 60, "structure_from_the_learned_potential": {"lattice_angstrom": [[4.984, 0.0, 0.0], [-2.492, 12.95, 0.0], [2.415, -0.448, 36.674]], "species": ["Ni", "Ni", "Ni", "Ni", "Ni", "Ni", "Ni", "Ni", "Ni", "Ni", "Si", "Si", "Si", "Si", "Si", "Zr", "Zr", "Zr", "Zr", "Zr", "O", "O", "O", "O", "O", "O", "O", "O", "O", "Zr", "Ga", "Ga", "Ga", "Ga", "Ga", "O", "O", "O", "O", "O", "O", "O", "O", "O", "Ga", "Ga", "Ga", "Ga", "Ga", "Ga", "O", "O", "O", "O", "O", "O", "O", "O", "O", "Ga", "Ga", "Ga", "Ga", "Ga", "Ga", "O", "O", "O", "O", "O", "O", "O", "O", "O", "Ga", "Ga", "Ga", "Ga", "Ga", "Ga", "O", "O", "O", "O", "O", "O", "O", "O", "O", "Ga", "Ga", "Ga", "Ga", "Ga", "Ga", "O", "O", "O", "O", "O", "O", "O", "O", "O", "Ga", "Ga", "Ga", "Ga", "Ga", "Ga", "O", "O", "O", "O", "O", "O", "O", "O", "O", "Ga", "Ga", "Ga", "Ga", "Ga", "Ga", "O", "O", "O", "O", "O", "O", "O", "O", "O", "Ga", "Ga", "Ga", "Ga", "Ga", "Ga", "O", "O", "O", "O", "O", "O", "O", "Zr", "O", "O", "Zr", "Zr", "Zr", "Zr", "Zr", "Si", "Si", "Si", "Si", "Si", "Ni", "Ni", "Ni", "Ni", "Ni", "Ni", "Ni", "Ni", "Ni", "Ni", "Si", "Si", "Si", "Si", "Si", "Zr", "Zr", "Zr", "Zr", "Zr", "Si", "Si", "Si", "Si", "Si", "Ni", "Ni", "Ni", "Ni", "Ni", "Ni", "Ni", "Ni", "Ni", "Ni", "Si", "Si", "Si", "Si", "Si", "Zr", "Zr", "Zr", "Zr", "Zr", "Si", "Si", "Si", "Si", "Si"], "cartesian_positions_angstrom": [[-1.014, 11.299, -13.402], [3.979, 3.622, -13.375], [-0.923, 6.224, -13.319], [-0.947, 8.742, -13.306], [1.548, 6.201, -13.265], [3.906, 0.965, -13.246], [1.499, 11.308, -13.243], [1.408, 0.998, -13.243], [1.534, 8.755, -13.238], [1.5, 3.626, -13.204], [0.125, 12.526, -11.967], [2.898, 4.947, -11.938], [2.854, 10.037, -11.941], [0.098, 2.37, -11.923], [0.256, 7.498, -11.867], [2.541, 2.062, -10.88], [0.468, 4.956, -10.764], [2.516, 12.691, -10.542], [0.426, 10.136, -10.537], [2.668, 7.464, -10.22], [1.788, 3.414, -9.441], [1.333, 0.867, -9.309], [3.73, 1.211, -9.298], [1.702, 11.345, -9.311], [1.52, 8.771, -9.167], [1.59, 5.936, -9.098], [-0.946, 9.921, -9.049], [-0.655, 4.46, -8.99], [-0.868, 7.109, -8.868], [0.114, 2.492, -8.603], [2.588, 4.54, -8.162], [-0.018, 8.639, -7.98], [2.528, 10.33, -7.79], [0.054, 5.838, -7.678], [2.536, 1.053, -7.664], [3.469, 2.816, -7.137], [0.851, 1.545, -6.885], [1.006, 4.276, -6.886], [0.875, 9.947, -6.805], [0.793, 7.298, -6.727], [-1.611, 11.664, -6.781], [3.287, 5.604, -6.71], [-1.494, 8.707, -6.698], [0.99, 12.832, -6.709], [2.522, 7.284, -5.921], [0.026, 11.435, -5.897], [0.007, 2.871, -5.774], [2.475, 4.412, -5.282], [0.001, 8.633, -5.248], [5.0, -0.096, -5.479], [-0.76, 4.192, -4.547], [1.704, 5.91, -4.51], [-0.986, 7.171, -4.503], [1.739, 8.494, -4.489], [-0.739, 10.19, -4.469], [1.524, 11.49, -4.5], [-0.781, 12.861, -4.52], [4.258, 1.563, -4.543], [1.571, 2.931, -4.538], [0.0, 5.755, -3.657], [2.492, 10.072, -3.657], [2.492, 1.439, -3.657], [2.492, 7.194, -3.064], [0.0, 11.511, -3.064], [0.0, 2.878, -3.064], [3.249, 8.761, -2.24], [0.757, 7.066, -2.24], [3.471, 5.755, -2.24], [3.249, 0.128, -2.24], [-1.736, 11.382, -2.24], [0.979, 10.072, -2.24], [0.757, 4.445, -2.24], [3.249, 2.75, -2.24], [0.979, 1.439, -2.24], [0.0, 8.633, -1.417], [0.0, 0.0, -1.417], [2.492, 4.316, -1.417], [0.0, 5.755, -0.823], [2.492, 10.072, -0.823], [2.492, 1.439, -0.823], [1.736, 5.627, 0.0], [-0.757, 7.322, 0.0], [1.513, 8.633, 0.0], [-0.757, 9.944, 0.0], [1.736, 11.639, 0.0], [-0.979, 12.95, 0.0], [4.228, 1.311, 0.0], [1.736, 3.006, 0.0], [4.005, 4.316, 0.0], [2.492, 7.194, 0.823], [0.0, 11.511, 0.823], [0.0, 2.878, 0.823], [0.0, 8.633, 1.417], [2.492, 12.95, 1.417], [2.492, 4.316, 1.417], [0.757, 10.2, 2.24], [3.249, 8.505, 2.24], [0.979, 7.194, 2.24], [0.757, 1.567, 2.24], [0.757, 12.821, 2.24], [-1.513, 11.511, 2.24], [3.249, 5.884, 2.24], [0.757, 4.188, 2.24], [3.471, 2.878, 2.24], [2.492, 10.072, 3.064], [2.492, 1.439, 3.064], [0.0, 5.755, 3.064], [2.492, 7.194, 3.657], [0.0, 11.511, 3.657], [0.0, 2.878, 3.657], [-0.762, 7.02, 4.489], [1.733, 8.768, 4.561], [-0.95, 10.092, 4.51], [1.748, 11.374, 4.57], [1.742, 0.107, 4.547], [4.0, 1.442, 4.513], [1.735, 2.73, 4.5], [-0.744, 4.434, 4.51], [1.531, 5.761, 4.536], [-0.037, 8.578, 5.166], [2.495, 12.988, 5.298], [2.505, 4.275, 5.31], [2.548, 10.146, 5.91], [2.512, 1.451, 5.934], [0.04, 5.678, 5.898], [-1.409, 8.67, 6.631], [3.309, 5.608, 6.732], [3.266, 3.011, 6.756], [0.771, 1.389, 6.763], [0.997, 12.943, 6.777], [1.016, 4.303, 6.778], [0.783, 7.285, 6.805], [-1.613, 11.61, 6.933], [1.125, 9.982, 7.221], [2.476, 7.025, 7.53], [-0.022, 2.925, 7.743], [0.062, 11.703, 7.927], [0.049, 0.185, 8.076], [-0.036, 8.55, 8.02], [2.52, 4.296, 8.158], [4.217, 4.242, 8.953], [4.075, 1.558, 8.976], [3.465, 7.768, 8.932], [-0.53, 10.23, 9.096], [1.701, 11.775, 9.147], [1.791, 5.775, 9.126], [1.517, 3.019, 9.169], [2.457, 9.864, 9.119], [1.585, 0.06, 9.242], [1.109, 8.371, 9.542], [2.608, 1.68, 10.386], [0.38, 4.426, 10.602], [2.49, 6.993, 10.751], [-2.268, 12.313, 11.033], [0.091, 9.606, 11.116], [2.814, 4.39, 11.916], [2.61, 9.673, 11.919], [0.179, 1.899, 11.951], [0.043, 6.9, 11.971], [0.207, 12.228, 12.072], [1.376, 8.261, 13.268], [1.475, 3.161, 13.281], [1.434, 5.678, 13.282], [-1.129, 8.298, 13.322], [3.937, 0.606, 13.364], [3.96, 3.142, 13.375], [1.424, 0.599, 13.38], [-1.098, 10.908, 13.392], [1.413, 10.901, 13.412], [3.898, 5.676, 13.426], [2.672, 1.874, 14.723], [2.661, 12.234, 14.709], [2.621, 7.014, 14.69], [0.236, 4.414, 14.714], [0.159, 9.562, 14.675], [2.698, 4.436, 15.876], [0.181, 1.846, 15.877], [2.655, 9.613, 15.849], [0.156, 7.01, 15.843], [0.166, 12.2, 15.852], [2.668, 1.839, 17.04], [2.654, 12.206, 17.031], [2.66, 7.02, 17.015], [0.198, 4.426, 17.031], [0.168, 9.607, 17.008], [3.922, 3.134, 18.371], [1.408, 0.548, 18.379], [-1.069, 8.312, 18.357], [1.436, 5.722, 18.372], [1.41, 10.904, 18.369], [1.426, 3.13, 18.394], [3.902, 0.542, 18.388], [1.422, 8.319, 18.357], [3.924, 5.727, 18.36], [-1.077, 10.905, 18.359], [2.69, 4.43, 19.717], [0.157, 1.837, 19.737], [2.674, 9.61, 19.704], [0.187, 7.022, 19.705], [0.151, 12.196, 19.722], [2.685, 7.019, 20.852], [0.206, 4.431, 20.883], [2.633, 12.199, 20.892], [0.194, 9.612, 20.867], [2.637, 1.842, 20.896], [2.724, 4.452, 22.034], [0.115, 1.832, 22.068], [2.716, 9.577, 22.014], [0.188, 7.034, 22.02], [0.117, 12.206, 22.045]]}, "structure_relaxed_in_r2scan": {"lattice_angstrom": [[4.984, 0.0, 0.0], [-2.492, 12.95, 0.0], [2.405, -0.467, 36.662]], "species": ["Ni", "Ni", "Ni", "Ni", "Ni", "Ni", "Ni", "Ni", "Ni", "Ni", "Si", "Si", "Si", "Si", "Si", "Zr", "Zr", "Zr", "Zr", "Zr", "O", "O", "O", "O", "O", "O", "O", "O", "O", "Zr", "Ga", "Ga", "Ga", "Ga", "Ga", "O", "O", "O", "O", "O", "O", "O", "O", "O", "Ga", "Ga", "Ga", "Ga", "Ga", "Ga", "O", "O", "O", "O", "O", "O", "O", "O", "O", "Ga", "Ga", "Ga", "Ga", "Ga", "Ga", "O", "O", "O", "O", "O", "O", "O", "O", "O", "Ga", "Ga", "Ga", "Ga", "Ga", "Ga", "O", "O", "O", "O", "O", "O", "O", "O", "O", "Ga", "Ga", "Ga", "Ga", "Ga", "Ga", "O", "O", "O", "O", "O", "O", "O", "O", "O", "Ga", "Ga", "Ga", "Ga", "Ga", "Ga", "O", "O", "O", "O", "O", "O", "O", "O", "O", "Ga", "Ga", "Ga", "Ga", "Ga", "Ga", "O", "O", "O", "O", "O", "O", "O", "O", "O", "Ga", "Ga", "Ga", "Ga", "Ga", "Ga", "O", "O", "O", "O", "O", "O", "O", "Zr", "O", "O", "Zr", "Zr", "Zr", "Zr", "Zr", "Si", "Si", "Si", "Si", "Si", "Ni", "Ni", "Ni", "Ni", "Ni", "Ni", "Ni", "Ni", "Ni", "Ni", "Si", "Si", "Si", "Si", "Si", "Zr", "Zr", "Zr", "Zr", "Zr", "Si", "Si", "Si", "Si", "Si", "Ni", "Ni", "Ni", "Ni", "Ni", "Ni", "Ni", "Ni", "Ni", "Ni", "Si", "Si", "Si", "Si", "Si", "Zr", "Zr", "Zr", "Zr", "Zr", "Si", "Si", "Si", "Si", "Si"], "cartesian_positions_angstrom": [[-1.004, 11.318, -13.38], [3.97, 3.647, -13.336], [-0.928, 6.247, -13.283], [-0.942, 8.764, -13.285], [1.539, 6.234, -13.252], [3.923, 0.962, -13.23], [1.511, 11.328, -13.221], [1.427, 1.002, -13.217], [1.541, 8.766, -13.215], [1.499, 3.654, -13.186], [0.127, 12.535, -11.926], [2.874, 4.976, -11.89], [2.859, 10.059, -11.916], [0.117, 2.368, -11.916], [0.248, 7.53, -11.823], [2.581, 2.116, -10.893], [0.442, 4.966, -10.779], [2.502, 12.715, -10.519], [0.432, 10.158, -10.533], [2.634, 7.464, -10.207], [1.782, 3.411, -9.385], [1.335, 0.87, -9.264], [3.731, 1.233, -9.26], [1.688, 11.389, -9.254], [1.557, 8.819, -9.083], [1.563, 5.951, -9.051], [-0.921, 9.96, -8.988], [-0.65, 4.466, -8.934], [-0.891, 7.131, -8.816], [0.117, 2.501, -8.572], [2.59, 4.571, -8.169], [-0.02, 8.648, -7.974], [2.512, 10.331, -7.831], [0.062, 5.858, -7.685], [2.534, 1.04, -7.686], [3.476, 2.818, -7.072], [0.851, 1.526, -6.84], [1.02, 4.282, -6.823], [0.874, 9.938, -6.744], [0.795, 7.298, -6.685], [-1.64, 11.634, -6.734], [3.287, 5.606, -6.685], [-1.476, 8.701, -6.646], [0.959, 12.848, -6.656], [2.533, 7.279, -5.925], [0.016, 11.424, -5.897], [0.003, 2.874, -5.763], [2.463, 4.402, -5.31], [0.009, 8.635, -5.262], [4.998, -0.091, -5.492], [-0.775, 4.186, -4.513], [1.717, 5.892, -4.47], [-0.982, 7.178, -4.464], [1.738, 8.489, -4.453], [-0.731, 10.186, -4.43], [1.52, 11.5, -4.464], [-0.797, 12.856, -4.477], [4.257, 1.567, -4.506], [1.562, 2.931, -4.497], [0.0, 5.755, -3.657], [2.492, 10.072, -3.657], [2.492, 1.439, -3.657], [2.492, 7.194, -3.064], [0.0, 11.511, -3.064], [0.0, 2.878, -3.064], [3.249, 8.761, -2.24], [0.757, 7.066, -2.24], [3.471, 5.755, -2.24], [3.249, 0.128, -2.24], [-1.736, 11.382, -2.24], [0.979, 10.072, -2.24], [0.757, 4.445, -2.24], [3.249, 2.75, -2.24], [0.979, 1.439, -2.24], [0.0, 8.633, -1.417], [0.0, 0.0, -1.417], [2.492, 4.316, -1.417], [0.0, 5.755, -0.823], [2.492, 10.072, -0.823], [2.492, 1.439, -0.823], [1.736, 5.627, 0.0], [-0.757, 7.322, 0.0], [1.513, 8.633, 0.0], [-0.757, 9.944, 0.0], [1.736, 11.639, 0.0], [-0.979, 12.95, 0.0], [4.228, 1.311, 0.0], [1.736, 3.006, 0.0], [4.005, 4.316, 0.0], [2.492, 7.194, 0.823], [0.0, 11.511, 0.823], [0.0, 2.878, 0.823], [0.0, 8.633, 1.417], [2.492, 12.95, 1.417], [2.492, 4.316, 1.417], [0.757, 10.2, 2.24], [3.249, 8.505, 2.24], [0.979, 7.194, 2.24], [0.757, 1.567, 2.24], [0.757, 12.821, 2.24], [-1.513, 11.511, 2.24], [3.249, 5.884, 2.24], [0.757, 4.188, 2.24], [3.471, 2.878, 2.24], [2.492, 10.072, 3.064], [2.492, 1.439, 3.064], [0.0, 5.755, 3.064], [2.492, 7.194, 3.657], [0.0, 11.511, 3.657], [0.0, 2.878, 3.657], [-0.756, 7.034, 4.448], [1.724, 8.767, 4.519], [-0.955, 10.089, 4.443], [1.752, 11.372, 4.531], [1.743, 0.124, 4.49], [4.01, 1.43, 4.48], [1.743, 2.739, 4.464], [-0.754, 4.438, 4.478], [1.516, 5.757, 4.494], [-0.032, 8.59, 5.17], [2.512, 12.977, 5.308], [2.493, 4.281, 5.32], [2.559, 10.153, 5.922], [2.521, 1.443, 5.935], [0.018, 5.68, 5.907], [-1.352, 8.725, 6.568], [3.276, 5.616, 6.684], [3.273, 3.006, 6.718], [0.771, 1.393, 6.721], [0.994, 12.935, 6.737], [1.01, 4.296, 6.737], [0.768, 7.272, 6.781], [-1.598, 11.67, 6.818], [1.123, 9.98, 7.171], [2.372, 6.904, 7.642], [-0.01, 2.914, 7.758], [0.061, 11.69, 7.919], [0.051, 0.177, 8.05], [-0.075, 8.551, 8.002], [2.535, 4.234, 8.158], [4.225, 4.244, 8.916], [4.079, 1.549, 8.926], [3.426, 7.762, 8.882], [-0.549, 10.215, 9.05], [1.701, 11.767, 9.087], [1.795, 5.726, 9.095], [1.509, 2.987, 9.125], [2.424, 9.821, 9.186], [1.591, 0.049, 9.184], [1.068, 8.309, 9.507], [2.606, 1.654, 10.385], [0.377, 4.406, 10.622], [2.478, 6.979, 10.769], [-2.274, 12.314, 10.986], [0.062, 9.59, 11.119], [2.796, 4.392, 11.926], [2.589, 9.656, 11.909], [0.182, 1.894, 11.948], [0.035, 6.892, 11.935], [0.189, 12.217, 12.023], [1.362, 8.251, 13.262], [1.471, 3.162, 13.305], [1.424, 5.686, 13.306], [-1.132, 8.295, 13.327], [3.932, 0.583, 13.344], [3.957, 3.141, 13.362], [1.423, 0.582, 13.372], [-1.113, 10.901, 13.38], [1.393, 10.901, 13.4], [3.889, 5.687, 13.422], [2.677, 1.86, 14.707], [2.653, 12.22, 14.701], [2.622, 7.015, 14.69], [0.212, 4.415, 14.709], [0.149, 9.57, 14.67], [2.68, 4.423, 15.867], [0.178, 1.841, 15.863], [2.647, 9.605, 15.859], [0.158, 7.01, 15.843], [0.161, 12.2, 15.846], [2.664, 1.833, 17.034], [2.652, 12.202, 17.032], [2.656, 7.021, 17.021], [0.188, 4.425, 17.038], [0.164, 9.606, 17.007], [3.915, 3.129, 18.372], [1.402, 0.55, 18.383], [-1.073, 8.312, 18.358], [1.43, 5.721, 18.378], [1.405, 10.904, 18.368], [1.42, 3.126, 18.396], [3.904, 0.547, 18.389], [1.414, 8.316, 18.363], [3.912, 5.722, 18.366], [-1.076, 10.906, 18.36], [2.679, 4.423, 19.725], [0.156, 1.841, 19.751], [2.67, 9.611, 19.703], [0.177, 7.017, 19.71], [0.156, 12.202, 19.721], [2.676, 7.024, 20.874], [0.185, 4.431, 20.91], [2.641, 12.195, 20.895], [0.184, 9.605, 20.887], [2.644, 1.835, 20.922], [2.7, 4.457, 22.054], [0.121, 1.826, 22.092], [2.71, 9.58, 22.028], [0.187, 7.034, 22.03], [0.127, 12.197, 22.046]]}}], "notes_on_the_results": {"notes": ["in cell 1 one or more of the contact's atoms have at least four O neighbours, as in their oxide, which the mixed layer's thickness can miss; the barrier is that of this reacted interface", "in cell 1 the two interfaces together hold much more O than the semiconductor's formula gives, as the search could add and remove atoms; a real contact with less O to draw on could have another barrier", "at electron barriers under 0.27 eV the Fermi level is inside r²SCAN's own conduction band, whose electrons may hold the barrier up", "a negative interface energy may mean that the two crystals gain by reacting, or may come from where a free chemical potential was put in its range. The barrier is that of the arrangements found, and another search could give a different one", "the search could add or remove atoms at the chemical potentials given, as if from a reservoir, and the interface energy includes what that gained; had the two crystals been their only source, with pure elements left over, the same cells would give 2.77 J/m², or less if those elements reacted in turn"]}, "run_times": ["structure search with the learned potential PET-MAD (210 atoms): 947 s on 16 vCPUs (AMD EPYC).", "r²SCAN relaxation in our DFT code (210 atoms): 604 s on 16 vCPUs (AMD EPYC).", "r²SCAN single point in our DFT code (210 atoms): 1,166 s on 16 vCPUs (AMD EPYC)."]}